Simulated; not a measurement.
{"formula": "Ti4CrCo3", "space_group": "P4/mmm", "property": "magnetic moments under pressure", "method": {"name": "r²SCAN, from cells of slightly less and more volume with the shape and atoms relaxed, at 0 K", "program": "dft", "known_error": "In our tests of r²SCAN on three strongly magnetic metals, the net moment's fall with pressure was within 12% of the measured one in two of them, but three times too small in YFe₂, and in 29 crystals whose d ln m/d ln V was 1 or more, another meta-GGA found no magnetic order in half, and typically differed by a factor of two in the rest."}, "notes": ["The remaining notes are on the crystal's structure and ground state.", "r²SCAN puts the magnetic metals Cr, Fe and Co too low in energy beside many of their compounds, so one that has been made can seem unstable, most of all where that element is among its competing phases.", "r²SCAN can give a metal moments that are too large, or that the real one lacks, and can choose the wrong order."], "values": {"log_moment_slope_with_log_volume": 2.08, "hydrostatic_bulk_modulus_GPa": 152}, "structure": {"cell": {"a": 2.991, "c": 12.133}, "sites": [["Ti", "2g", 0, 0, 0.1293], ["Ti", "2g", 0, 0, 0.3765], ["Cr", "1c", 0.5, 0.5, 0], ["Co", "1d", 0.5, 0.5, 0.5], ["Co", "2h", 0.5, 0.5, 0.2559]], "relaxed_in": "r²SCAN", "starting_structure": "a calculated one from the Alexandria database"}, "ground_state": {"method": "r²SCAN", "program": "dft", "energy_above_hull_meV_per_atom": 18, "magnetic_order": "ferrimagnetic"}, "notes_on_the_results": {"notes": ["With 2% less and more volume (steps of 0.02 in ln V), and the shape and atoms relaxed, in the same magnetic order, the pressure changes by +3.17 and −2.89 GPa, which is a bulk modulus of 152 GPa. Each 1% of volume changes a by 0.32% and c by 0.35%.", "The integral of the spin density's size, which is 0.99 μB per atom, changes by −4.12% when squeezed and by +4.20% when stretched, so d ln m/d ln V is 2.08. The net moment changes by −0.001 and −0.002 μB per formula unit."]}, "run_times": {"this_property": ["r²SCAN relaxation in a fixed cell, 5 runs (8 atoms, 864 k-points, spin-polarised): from 14 s (1 step) to 25 s (3 steps) on 16 vCPUs (AMD EPYC), summing to 98 s."]}}